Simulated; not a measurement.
{"formula": "NbF5", "space_group": "C2/m", "property": "relaxed structure and ground state", "method": {"name": "RPBE", "program": "dft", "in_general": "The crystal is relaxed with density functional theory in a plane-wave PAW code, using RPBE, a GGA functional, with spin. DFT starts from a learned potential's guess (PET-MAD or PET-OMat) where that lies near the starting structure, and from the starting structure too where the guess goes far. A few collinear magnetic orders are tried wherever a moment survives, and the relaxation keeps the starting symmetry unless such an order lowers it. All this is at 0 K, for perfectly ordered crystals, without zero-point energy, spin–orbit coupling, a Hubbard U or long-range dispersion forces."}, "caution": "Some of these results are doubtful; see the notes after them.", "values": {"volume_Å3_per_atom": 22.47, "density_g_per_cm3": 2.31, "formation_energy_eV_per_atom": -3.065, "band_gap_eV": 4.89, "least_direct_gap_eV": 4.89, "magnetic_order": "none"}, "structure": {"cell": {"a": 10.954, "b": 15.593, "c": 6.332, "beta": 85.61}, "sites": [["Nb", "4g", 0, 0.1917, 0], ["Nb", "4i", 0.2472, 0, 0.7615], ["F", "4i", 0.1478, 0, 0.5344], ["F", "4i", 0.2933, 0, 0.0415], ["F", "8j", 0.0748, 0.171, 0.2517], ["F", "8j", 0.1134, 0.2711, 0.8886], ["F", "8j", 0.1184, 0.092, 0.8848], ["F", "8j", 0.1502, 0.4113, 0.3342]], "relaxed_in": "RPBE", "starting_structure": "a calculated one from the Materials Project", "before_relaxation": {"space_group": "C2/m", "cell": {"a": 9.51, "b": 14.378, "c": 4.941, "beta": 98.57}, "sites": [["Nb", "4g", 0, 0.2051, 0], ["Nb", "4i", 0.2626, 0, 0.7419], ["F", "4i", 0.1276, 0, 0.4227], ["F", "4i", 0.3468, 0, 0.1153], ["F", "8j", 0.1129, 0.1861, 0.3434], ["F", "8j", 0.122, 0.2904, 0.873], ["F", "8j", 0.1235, 0.0963, 0.8799], ["F", "8j", 0.1273, 0.4021, 0.3538]]}}, "notes_on_the_results": {"notes": ["Relaxed NbF₅: space group C2/m, 24 atoms in the primitive cell, 22.47 Å³ per atom, 2.31 g/cm³", "Neighbours: Nb1 and Nb2 have 6 F (4 at 1.85 to 1.88 and 2 at 2.12 Å) [NbF₆ octahedron, uneven bonds, angles 83 to 97°]. F1, F2, F3, F4 and F6 have 1 Nb at 1.85 to 1.88 Å. F5 has 2 Nb at 2.12 Å (175° apart).", "The strongest bonds, judged by their lengths, form separate Nb₄F₂₀ groups, and the shortest contact between those is F–F at 3.30 Å.", "DFT ends in this structure from a learned potential's guess, which lay near the starting structure.", "Formation energy: −3.065 eV per atom, from bcc Nb (space group Im-3m) and F₂ molecules.", "Magnetism: no moments survive from a start with parallel spins.", "Band gap (RPBE): 4.89 eV, direct, at the zone-boundary point k = (0.5, 0.5, 0.5). The conduction bands are as low at the zone-boundary point k = (0, 1, 0), to within 0.01 eV. Here k is in the reciprocal axes of the conventional cell."], "on_the_method": {"caveats": ["Its layers, chains or molecules are all but unbound in this functional, so its volume probably depends on where the relaxation stopped."]}}, "run_times": {"this_calculation": ["RPBE single point (24 atoms, 36 k-points, spin-polarised): 26 s on 4 vCPUs (AMD EPYC).", "RPBE relaxation, 3 runs (24 atoms): from 7 s (24 k-points, 2 steps) to 30 s (36 k-points, 18 steps) on 16 vCPUs, summing to 52 s.", "RPBE single point with band energies, 2 runs (24 atoms, 24 k-points): 7 s (bands at 51 k-points) and 12 s (bands at 66 k-points) on 16 vCPUs (AMD EPYC).", "Together these used 21 vCPU-minutes."]}}